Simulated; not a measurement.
{"what": "Modifying a surface, as before an etch: OH replaced by F, on a rearranged form of hydroxylated α-Al₂O₃(1-102), with terminal OH and bridging OH", "coverage": "2 exchanges in the cell, which is 1.6 per nm², or 2/5 for each (1×1) cell of the unreconstructed face", "series": "The coverage changes, through 1, 2, 4 and 6 in the cell.", "method": "Plane-wave PAW DFT in our DFT code, with a smooth cutoff centred on 570 eV, a Γ-centred 2×2 mesh, a dipole correction, and Gaussian smearing of 0.02 eV, extrapolated to zero. Slabs and gases were relaxed in r²SCAN+rVV10. RPBE, rev-vdW-DF2 and HSE06 are single points on the r²SCAN+rVV10 structures and lattice, and of those only rev-vdW-DF2 has dispersion. The cell keeps the untreated lattice, so a modified layer can be strained. Energies have no zero-point, thermal or spin–orbit terms, and none is a barrier. Each slab's energy had a search for lower electronic states, spin-polarised ones included (a lighter one in HSE06). Each gas is the lowest of a few shapes, in each functional's own lowest spin, which needn't be the measured ground state.", "starting_surface": "Al₆₀H₂₀O₁₀₀, over 121.7 Å². The slab was cut from the bulk crystal, with 3 layers of five planes, of which the lowest is held. Water was split on it, at places that were sought with the learned potential PET-MAD and ranked in r²SCAN+rVV10. Its back has the same ending, which is held too. All that, and any count in its name, describes the surface as it was first made. A further search with nothing added, on learned potentials and then in DFT, found a rearranged form, which is the start here. Its energy against the first, in eV a cell, is -0.35 in r²SCAN+rVV10, +0.01 in RPBE and -0.27 in rev-vdW-DF2. Back bonds broken: none. New ones: none. It has 4 fewer OH and 2 more H₂O. A real surface needn't have this form.", "search": "Basin hopping with short anneals, on the learned potentials PET-MAD-XS and PET-MAD-S (1.6), which have no spin, tried 4,810 structures, with the added atoms on the surface, in its bonds and beneath it. The lowest from a search that began on the surface as it was first made was a start and a candidate too. The lowest structures with other added elements were also tried here, first on a learned potential. The surface's own atoms could move, but none was added or lost beyond the exchange, which fixes only the net composition. A structure didn't count if a molecule had come off (but for a hydride that hydrogen bonds hold), if two like added atoms had bonded, if one lay among the held atoms, or if it stood over 6 Å above the starting top. DFT calculated 18 of them and relaxed 12, with PET-MAD-S choosing the optimiser's steps. The lowest in this cell needn't be the real surface's form, nor one that it can reach.", "known_errors": "This surface's values haven't been checked against measurements. On elemental metals, r²SCAN+rVV10 overbound 14 measured adatoms by a mean 12% of their bonds (0.41 eV), and RPBE erred by 5%. Against nine measured enthalpies of reactions among main-group gases, the bare electronic energies were off by a mean 2% (0.16 eV) in r²SCAN+rVV10, 8% in RPBE, 5% in rev-vdW-DF2 and 2% in HSE06. Against four of tungsten's fluorides, which also lack spin–orbit coupling, r²SCAN+rVV10 overbound by a mean 7% (0.9 eV). Removal energies haven't been checked against measurements, and aren't etch rates. They can jump by several eV between coverages, with how well the hole heals. Of about 1,600 whose remaining atoms another calculation also reached, a fifth were over 10% lower with the rest in its lowest known form. RPBE's removal energies can be far below the others'. In one test each on Si, TiN and HfO₂, relaxing the slabs in RPBE at its own volume raised them by 1, 5 and 19% (up to 0.65 eV), which closed under a fifth of that difference. A second search, twice as hard and from another seed, ended over 0.05 eV a cell above or below the first in 3 of 78 plain overlayers, and in 33 of 76 rebuilt layers. Those 33 differed by a median 3% of the mean reaction energy (0.04 eV), and four by over 10%. On the same structures and one k-point, VASP differed from our DFT code by a mean 0.7% in both 173 reaction energies (0.01 eV) and 100 removal energies (0.03 eV).", "lowest_structure_in_r²SCAN+rVV10": "The added atoms lie on the surface, and break none of its back bonds. The starting surface had 1 H₂O more.", "reaction_energies_eV (negative is downhill)": [{"reaction": "OH(surface) + HF(g) → F(surface) + H₂O(g)", "mean_from_the_starting_surface": {"r²SCAN+rVV10": -0.53, "RPBE": -0.67, "rev-vdW-DF2": -0.49, "HSE06": -0.58}, "methods_on_its_sign": "they agree", "mean_from_1_to_2_in_the_cell": {"r²SCAN+rVV10": -0.48, "RPBE": -0.71, "rev-vdW-DF2": -0.46, "HSE06": -0.57}}, {"reaction": "OH(surface) + 1/2 F₂(g) → F(surface) + 1/2 O₂(g) + 1/2 H₂(g)", "mean_from_the_starting_surface": {"r²SCAN+rVV10": -0.85, "RPBE": -1.01, "rev-vdW-DF2": -0.77, "HSE06": -0.87}, "methods_on_its_sign": "they agree"}], "the_modified_layer": {"about": "All in r²SCAN+rVV10, as means over each group. For the surface's own atoms, two numbers are the values before and after the modification. Bonds are judged by distance. A back bond joins two of the starting surface's atoms, other than H and terminal groups, and counts as broken once it's 25% longer or another atom has gone into it. ICOHP (more negative for a stronger covalent bond, and not a bond energy) and the bond order ICOBI come from our DFT code's own, still provisional projection, and compare only between bonds of the same elements. Bader's charges are left out where their basins are in doubt. Löwdin's depend on the projection, and show only trends.", "added_atoms": [{"atoms": "2 F, bonded to 1 Al", "height_over_those_Å": 1.48, "Bader_charge_e": -0.88, "Löwdin_charge_e": -0.55, "F–Al": {"length_Å": 1.724, "ICOHP_eV": -6.89, "ICOBI": 0.51}}], "lowest_and_highest_added_atom_over_the_starting_top_Å": [-0.83, -0.81], "mean_distance_to_the_nearest_like_added_atom_Å": {"F": 4.75}, "the_surface's_atoms": [{"atoms": "2 Al, bonded to 1 F of the added atoms", "rise_Å": 0.0, "Bader_charge_e": [2.6, 2.61], "change_of_Löwdin_charge_e": 0.07, "back_bonds_an_atom": {"before": 5.0, "kept": 5.0}, "kept_back_bonds": {"to": "O", "length_Å": [1.957, 1.96], "ICOHP_eV": [-4.3, -4.21], "ICOBI": [0.378, 0.37]}}], "broken_back_bonds_in_the_cell": 0}, "levels_eV": {"about": "The edges are the highest filled and lowest empty levels on the mesh, from the vacuum over the top face. The whole slab's are often states of its untreated back, so the upper half's take only levels with a third or more of their weight above about the starting slab's middle, and can jump by 1 eV or more as a level crosses that share. They are a thin slab's, which may be surface states, and aren't the bulk's ionisation energy or electron affinity.", "edges": {"r²SCAN+rVV10": {"before": {"whole_slab": [-6.41, -1.4], "upper_half": [-6.41, -1.4]}, "after": {"whole_slab": [-6.73, -1.69], "upper_half": [-6.73, -1.57]}}, "HSE06": {"before": {"whole_slab": [-7.22, -1.23], "upper_half": [-7.22, -1.23]}, "after": {"whole_slab": [-7.56, -1.54], "upper_half": [-7.56, -1.4]}}}, "rise_of_the_vacuum_level_over_the_held_atoms'_potential": {"r²SCAN+rVV10": 0.36, "RPBE": 0.35, "rev-vdW-DF2": 0.34, "HSE06": 0.38}}, "other_structures": {"others_that_r²SCAN+rVV10_relaxed_to_within_0.01_to_0.2_eV_a_cell": 4, "some_with_other_sites_or_bonds (which needn't be the next lowest)": [{"r²SCAN+rVV10_energy_above_this_one_eV_a_cell": 0.42, "added_atoms": "2 F bonded to 1 Al. Broken bonds of the surface's own: 4. New ones: 1."}]}, "structure": {"about": "Relaxed in r²SCAN+rVV10, in Cartesian Å, and without its 125 deepest atoms.", "cell": [[10.798, 0.0, 0.0], [0.674, 11.272, 0.0], [0.0, 0.0, 33.0]], "added": ["F 9.98 0.39 14.48", "F 5.78 2.61 14.46"], "others": ["H 4.55 9.52 15.28", "H 1.64 4.30 15.28", "H 2.21 6.55 14.80", "H 2.91 8.06 14.78", "O 2.08 7.52 14.62", "O 1.69 4.92 14.55", "O 3.99 9.28 14.54", "H 11.00 5.89 13.90", "H 2.75 10.44 13.90", "H 8.67 1.43 13.89", "H 4.52 3.64 13.86", "O 10.71 6.56 13.24", "O 2.40 11.08 13.24", "O 8.33 2.08 13.24", "O 4.17 4.29 13.21", "O 11.23 9.24 13.12", "O 2.20 2.44 13.12", "O 6.37 0.21 13.12", "O 6.59 8.83 13.11", "O 4.64 6.93 13.10", "O 8.81 4.72 13.09", "Al 11.30 11.06 12.99", "Al 4.80 8.80 12.99", "Al 6.44 2.03 12.97", "Al 2.28 4.29 12.97", "Al 1.43 7.79 12.89", "Al 7.93 9.99 12.72", "Al 9.74 3.27 12.65", "Al 3.13 1.01 12.65", "Al 5.57 5.52 12.65", "Al 8.96 6.51 12.64", "O 8.84 8.30 12.21", "O 2.18 6.05 12.18", "O 10.54 1.58 12.18", "O 4.60 10.62 12.17", "O 9.52 10.82 12.17", "O 6.36 3.83 12.17", "O 2.95 8.58 12.16", "O 7.15 6.31 12.15", "O 0.51 4.07 12.15", "O 4.69 1.82 12.13", "Al 10.36 9.16 11.47", "Al 3.69 6.94 11.45", "Al 5.46 0.14 11.43", "Al 1.27 2.40 11.43", "Al 6.95 8.05 11.43", "Al 7.85 4.60 11.40", "Al 2.81 10.23 11.37", "Al 8.74 1.20 11.36", "Al 0.48 5.76 11.36", "Al 4.56 3.49 11.34"]}, "run_times": ["r²SCAN+rVV10 relaxation of the starting surface in our DFT code, with other functionals' single points, 2 runs (180 atoms): 586 to 1,087 s each on 16 vCPUs (AMD EPYC, AMD EPYC 9755).", "r²SCAN+rVV10 relaxations of a gas in our DFT code, with other functionals' single points, 5 runs (2 to 3 atoms): 29 to 1,851 s each on 8 vCPUs (AMD EPYC).", "relaxations with the treatment undone, on the learned potential PET-MAD-S (1.6): 643 s on 16 vCPUs (AMD EPYC 9755).", "HSE06 single points in our DFT code, from r²SCAN+rVV10's states, 2 runs (178 to 180 atoms): 42 to 55 s each on one H100.", "basin hopping on the learned potentials PET-MAD-XS and PET-MAD-S (1.6), 3 runs (178 atoms): 3,061 to 3,779 s each on 16 vCPUs (AMD EPYC, Intel Xeon).", "r²SCAN+rVV10 relaxations of a coverage's candidates in our DFT code, with other functionals' single points (178 atoms): 3,567 s on 16 vCPUs (AMD EPYC 9755).", "relaxations with a learned potential, and not DFT (178 atoms): 2 s on one shared H100.", "a look for atoms to remove, on the learned potential PET-MAD-S (1.6): 1 s on 16 vCPUs (AMD EPYC 9755)."]}